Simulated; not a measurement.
{"series": "Ions by the loss of NMe2 from In(NMe2)ₙ, in the gas", "what_changes": "the number of NMe2 ligands, n", "about": "These values are gathered from the members' own records, and the series may have further members that aren't given here. A pair of members is compared in the methods that have both. The methods disagree on it if two put it in opposite orders, each by more than any stated margin, and it's otherwise too close to tell if one is within that margin. Signs are counted likewise. A percentage is null where the mean size is within the margin. Agreement between methods doesn't show that they're right.", "quantities": [{"quantity": "the threshold at 0 K of dissociative attachment, with the electron on what is lost, in eV", "methods_and_checks": ["A threshold is the least energy that an electron has to bring for the parts at rest, with no barrier or resonance calculated, and a negative one means that the step gives out energy. Single points in PySCF, in a triple-zeta basis with diffuse functions (quadruple zeta for CCSD(T)), on ωB97X-D3(BJ) structures, with a shared spin–orbit shift and, unless the value is vertical, zero-point energy. A member may never have been made. Each ion has the lowest form that any start reached. Other isomers weren't searched for, and may lie lower. Thresholds of attachment aren't checked against measurements."], "members": [{"member": "e⁻ + In(NMe2) → In + NMe2⁻", "ωB97M-V": 1.95, "PBE0-D3(BJ)": 1.96, "r²SCAN-D4": 1.92, "B2GP-PLYP-D3(BJ)": 2.1, "CCSD(T)": 2.02}, {"member": "e⁻ + In(NMe2)2 → In(NMe2) + NMe2⁻", "ωB97M-V": 0.12, "PBE0-D3(BJ)": 0.19, "r²SCAN-D4": 0.26, "B2GP-PLYP-D3(BJ)": 0.12, "CCSD(T)": 0.13}, {"member": "e⁻ + In(NMe2)3 → In(NMe2)2 + NMe2⁻", "ωB97M-V": 1.9, "PBE0-D3(BJ)": 1.74, "r²SCAN-D4": 1.49, "B2GP-PLYP-D3(BJ)": 1.88}], "agreement": {"margin": 0.05, "all methods": {"on_each_member's_sign": {"agree": 3, "disagree": 0}, "on_each_pair's_order": {"agree": 2, "disagree": 0, "too_close_to_tell": 1}}, "PBE0-D3(BJ) against ωB97M-V": {"on_each_member's_sign": {"agree": 3, "disagree": 0}, "on_each_pair's_order": {"agree": 2, "disagree": 0, "too_close_to_tell": 1}, "mean_difference": -0.0267, "mean_absolute_difference_as_percent_of_the_mean_size": 6.0, "mean_absolute_difference_in_changes_between_members_as_percent_of_their_mean_size": 12.6}, "r²SCAN-D4 against ωB97M-V": {"on_each_member's_sign": {"agree": 3, "disagree": 0}, "on_each_pair's_order": {"agree": 2, "disagree": 0, "too_close_to_tell": 1}, "mean_difference": -0.1, "mean_absolute_difference_as_percent_of_the_mean_size": 14.6, "mean_absolute_difference_in_changes_between_members_as_percent_of_their_mean_size": 30.1}, "B2GP-PLYP-D3(BJ) against ωB97M-V": {"on_each_member's_sign": {"agree": 3, "disagree": 0}, "on_each_pair's_order": {"agree": 2, "disagree": 0, "too_close_to_tell": 1}, "mean_difference": 0.0433, "mean_absolute_difference_as_percent_of_the_mean_size": 4.3, "mean_absolute_difference_in_changes_between_members_as_percent_of_their_mean_size": 9.3}, "CCSD(T) against ωB97M-V": {"on_each_member's_sign": {"agree": 2, "disagree": 0}, "on_each_pair's_order": {"agree": 1, "disagree": 0}, "mean_difference": 0.04, "mean_absolute_difference_as_percent_of_the_mean_size": 3.9, "mean_absolute_difference_in_changes_between_members_as_percent_of_their_mean_size": 3.3}}}, {"quantity": "the threshold at 0 K of dissociative ionisation, in eV", "methods_and_checks": ["A threshold is the least energy that an electron has to bring for the parts at rest, with no barrier or resonance calculated, and a negative one means that the step gives out energy. Single points in PySCF, in a triple-zeta basis with diffuse functions (quadruple zeta for CCSD(T)), on ωB97X-D3(BJ) structures, with a shared spin–orbit shift and, unless the value is vertical, zero-point energy. A member may never have been made. Each ion has the lowest form that any start reached. Other isomers weren't searched for, and may lie lower. The check that follows covers only the members that are marked as within it. On 16 measured thresholds of dissociative ionisation (of halomethanes, three hydrides and three carbonyls), ωB97M-V is off by a mean of 0.25 eV (2.1%), which passes the limit of 3% that was set beforehand, as do its trends."], "members": [{"member": "e⁻ + In(NMe2) → In⁺ + NMe2 + 2 e⁻", "ωB97M-V": 8.18, "PBE0-D3(BJ)": 8.18, "r²SCAN-D4": 8.24, "B2GP-PLYP-D3(BJ)": 8.29, "CCSD(T)": 8.28}, {"member": "e⁻ + In(NMe2)2 → In(NMe2)⁺ + NMe2 + 2 e⁻", "ωB97M-V": 7.44, "PBE0-D3(BJ)": 7.34, "r²SCAN-D4": 7.43, "B2GP-PLYP-D3(BJ)": 7.45, "CCSD(T)": 7.6}, {"member": "e⁻ + In(NMe2)3 → In(NMe2)2⁺ + NMe2 + 2 e⁻", "note": "The methods disagree on the spin of In(NMe2)2⁺: the triplet is lower in r²SCAN-D4, by up to 0.07 eV. The relaxed In(NMe2)2⁺ is taken as the singlet in every method.", "ωB97M-V": 8.74, "PBE0-D3(BJ)": 8.54, "r²SCAN-D4": 8.44, "B2GP-PLYP-D3(BJ)": 8.67}], "agreement": {"margin": 0.05, "all methods": {"on_each_member's_sign": {"agree": 3, "disagree": 0}, "on_each_pair's_order": {"agree": 3, "disagree": 0}}, "PBE0-D3(BJ) against ωB97M-V": {"on_each_member's_sign": {"agree": 3, "disagree": 0}, "on_each_pair's_order": {"agree": 3, "disagree": 0}, "mean_difference": -0.1, "mean_absolute_difference_as_percent_of_the_mean_size": 1.2, "mean_absolute_difference_in_changes_between_members_as_percent_of_their_mean_size": 15.4}, "r²SCAN-D4 against ωB97M-V": {"on_each_member's_sign": {"agree": 3, "disagree": 0}, "on_each_pair's_order": {"agree": 3, "disagree": 0}, "mean_difference": -0.0833, "mean_absolute_difference_as_percent_of_the_mean_size": 1.5, "mean_absolute_difference_in_changes_between_members_as_percent_of_their_mean_size": 27.7}, "B2GP-PLYP-D3(BJ) against ωB97M-V": {"on_each_member's_sign": {"agree": 3, "disagree": 0}, "on_each_pair's_order": {"agree": 3, "disagree": 0}, "mean_difference": 0.0167, "mean_absolute_difference_as_percent_of_the_mean_size": 0.8, "mean_absolute_difference_in_changes_between_members_as_percent_of_their_mean_size": 13.8}, "CCSD(T) against ωB97M-V": {"on_each_member's_sign": {"agree": 2, "disagree": 0}, "on_each_pair's_order": {"agree": 1, "disagree": 0}, "mean_difference": 0.13, "mean_absolute_difference_as_percent_of_the_mean_size": 1.7, "mean_absolute_difference_in_changes_between_members_as_percent_of_their_mean_size": 8.1}}}, {"quantity": "the threshold at 0 K of dissociative attachment, with the electron on what remains, in eV", "methods_and_checks": ["A threshold is the least energy that an electron has to bring for the parts at rest, with no barrier or resonance calculated, and a negative one means that the step gives out energy. Single points in PySCF, in a triple-zeta basis with diffuse functions (quadruple zeta for CCSD(T)), on ωB97X-D3(BJ) structures, with a shared spin–orbit shift and, unless the value is vertical, zero-point energy. A member may never have been made. Each ion has the lowest form that any start reached. Other isomers weren't searched for, and may lie lower. Thresholds of attachment aren't checked against measurements."], "members": [{"member": "e⁻ + In(NMe2) → In⁻ + NMe2", "note": "One determinant may give only part of the spin–orbit lowering of the free In⁻, so thresholds that produce it may be too high.", "ωB97M-V": 2.18, "PBE0-D3(BJ)": 1.98, "r²SCAN-D4": 1.87, "B2GP-PLYP-D3(BJ)": 2.33, "CCSD(T)": 2.23}, {"member": "e⁻ + In(NMe2)2 → In(NMe2)⁻ + NMe2", "ωB97M-V": 0.47, "PBE0-D3(BJ)": 0.36, "r²SCAN-D4": 0.36, "B2GP-PLYP-D3(BJ)": 0.49, "CCSD(T)": 0.51}, {"member": "e⁻ + In(NMe2)3 → In(NMe2)2⁻ + NMe2", "ωB97M-V": 0.32, "PBE0-D3(BJ)": 0.21, "r²SCAN-D4": 0.0, "B2GP-PLYP-D3(BJ)": 0.34}], "agreement": {"margin": 0.05, "all methods": {"on_each_member's_sign": {"agree": 2, "disagree": 0, "too_close_to_tell": 1}, "on_each_pair's_order": {"agree": 3, "disagree": 0}}, "PBE0-D3(BJ) against ωB97M-V": {"on_each_member's_sign": {"agree": 3, "disagree": 0}, "on_each_pair's_order": {"agree": 3, "disagree": 0}, "mean_difference": -0.14, "mean_absolute_difference_as_percent_of_the_mean_size": 14.1, "mean_absolute_difference_in_changes_between_members_as_percent_of_their_mean_size": 4.8}, "r²SCAN-D4 against ωB97M-V": {"on_each_member's_sign": {"agree": 2, "disagree": 0, "too_close_to_tell": 1}, "on_each_pair's_order": {"agree": 3, "disagree": 0}, "mean_difference": -0.247, "mean_absolute_difference_as_percent_of_the_mean_size": 24.9, "mean_absolute_difference_in_changes_between_members_as_percent_of_their_mean_size": 11.3}, "B2GP-PLYP-D3(BJ) against ωB97M-V": {"on_each_member's_sign": {"agree": 3, "disagree": 0}, "on_each_pair's_order": {"agree": 3, "disagree": 0}, "mean_difference": 0.0633, "mean_absolute_difference_as_percent_of_the_mean_size": 6.4, "mean_absolute_difference_in_changes_between_members_as_percent_of_their_mean_size": 7.0}, "CCSD(T) against ωB97M-V": {"on_each_member's_sign": {"agree": 2, "disagree": 0}, "on_each_pair's_order": {"agree": 1, "disagree": 0}, "mean_difference": 0.045, "mean_absolute_difference_as_percent_of_the_mean_size": 3.4, "mean_absolute_difference_in_changes_between_members_as_percent_of_their_mean_size": 0.6}}}]}